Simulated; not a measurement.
{"material": "perovskite CaTiO₃ with 2 Ga for Ti and 1 O vacancy in 8 formula units, in the lowest arrangement found, stress-free", "wanted": "its permittivity, soft modes and gap, as a capacitor's dielectric", "series": ["perovskite ATiO₃ with 2 Ga for Ti and 1 O vacancy in 8 formula units, in the lowest arrangement found, stress-free: A changes", "perovskite CaTiO₃ with 2 M for Ti and 1 O vacancy in 8 formula units, in the lowest arrangement found, stress-free: M changes"], "method": "Plane-wave PAW DFT in VASP 6.6.1 (a patched build, r10), at 0 K and without spin, in a neutral periodic cell, Ca₈Ti₆Ga₂O₂₃. It has a cutoff of 600 eV, mostly the GW potentials, a correction for Pulay stress, and 8 k-points, moved a quarter of a step off Γ. The learned potential PET-MAD relaxed all 11 distinct arrangements of the added and missing atoms. It then searched for distortions from 188 shaken starts, and PBEsol relaxed its lowest 2 minima and went on from the lowest. The arrangements had two searches, of which the second and longer favoured symmetric ones, and replaced the first only if PBEsol put it 3 meV per formula unit lower. As the cell repeats, its added Ga atoms form endless rows of sites under 4 Å apart. Each functional relaxed the atoms and the lattice itself, and went on downhill wherever a vibration at Γ was unstable, alone or with a strain, whose stiffness was taken from the learned potential. So only distortions with this cell's period were tried. Force constants are by central differences: along all 114 directions in PBEsol, and along the soft and polar ones (18 in r²SCAN+rVV10 and 21 in the LDA) in the others, with PBEsol's between the rest. Optical permittivities and Born charges are by perturbation theory, which VASP doesn't have for meta-GGAs. So each permittivity that is labelled r²SCAN+rVV10 has that functional's structure and forces, but PBEsol's optical part and Born charges on that structure. For fields of 1 MV/cm, the atoms are relaxed at fixed strain under the field's forces on their zero-field Born charges, with the symmetry that the field leaves. Gaps are on a finer mesh through Γ. A hybrid's is for the r²SCAN+rVV10 structure, as PBEsol's gap there plus the hybrid's change from it on a coarse mesh. The dielectric-dependent hybrid is PBE0 with its share of exact exchange set to 1 over PBEsol's mean optical permittivity there. In r²SCAN+rVV10 the force on an atom of Ga has a numerical ripple as it crosses the real-space grid. That was measured by sliding the whole crystal rigidly, at one k-point, and taken off the force constants, though some of it remains in the structure and in the values in a field. ", "definitions": "Permittivities are relative and at fixed strain, for one domain with classical ions at 0 K, and have no part from moving walls, hopping defects or carriers. a, b and c are the conventional axes of the ideal perovskite structure, as this cell deforms them. Where it shears them, values along a, b and c are along the three perpendicular directions that lie nearest to them. A mean is a third of the trace. A numerical range is for every force constant being 0.1 eV/Å² stiffer or softer, and a permittivity is given as over a value where a direction that carries a dipole is too flat to resolve. The permittivity between two fields is the change in electric displacement over the change in field, each applied to the relaxed cell. An axis's soft mode is the lowest transverse vibration that gives at least a tenth of the ions' permittivity along it, or else the one that gives most. Where several give about a tenth, a slight change in the forces can change which that is. A negative frequency is an imaginary one. A polar distortion is one that allows a polarisation which the ions on their ideal sites wouldn't, and may be only a dopant's off-centring. Shifts are from the nearest ideal sites, less the anions' mean shift. Their polarisation has no part from the electrons, and includes that of the atoms that move around a dopant or vacancy, which isn't ferroelectricity. Space groups hold within 0.012 Å, and coordinations are Hoppe's effective ones. A cell's framework is the bonds of the cations on Ti's sites, up to 1.3 times each one's mean length. The cell counts as its phase while it keeps most of the ideal framework's bonds, gains few others, and keeps roughly its shape, so it may be tilted, distorted, or rebuilt around a dopant.", "known_errors": ["Against measurements, where the first method is judged by marks that were set beforehand. In these checks alone, a cell with any polar distortion counts as having a 1/ε of 0, since none of the measured crystals is ferroelectric.", "1/ε of titanates and KTaO₃ at room temperature, in r²SCAN+rVV10, PBEsol and the LDA: 5 values are off by a mean 46%, 61% and 32%, or with signs −43%, −61% and −12% (mark 20%). That misses. Scored again afterwards, with each polar cell's own permittivity: 5 values are off by a mean 36%, 42% and 32%, or with signs −33%, −41% and −12%.", "1/ε of rutile, titanates and BaZrO₃ under 50 K, in r²SCAN+rVV10, PBEsol and the LDA: 6 values are off by a mean 32%, 49% and 31%, or with signs −27%, −49% and −2.7% (mark 20%). That misses.", "1/ε between undoped oxides or their axes, in r²SCAN+rVV10, PBEsol and the LDA: 20 changes are off by 23%, 24% and 26% of their mean size (mark 50%); the sign is right in 20, 20 and 20 of 20 (mark 80%). That passes. Scored again afterwards, with each polar cell's own permittivity: 20 changes are off by 24%, 26% and 26% of their mean size; the sign is right in 20, 19 and 20 of 20.", "1/ε with doping or alloying, in rutile, perovskites and MgO, where Al in rutile has only a sign, in r²SCAN+rVV10, PBEsol and the LDA: 7 changes are off by 132%, 122% and 136% of their mean size (mark 50%); the sign is right in 8, 5 and 7 of 10 (mark 80%). That misses. Scored again afterwards, with each polar cell's own permittivity: 7 changes are off by 62%, 72% and 63% of their mean size; the sign is right in 8, 6 and 7 of 10.", "Whether a crystal, alloy or strained film is ferroelectric when cold, in r²SCAN+rVV10, PBEsol and the LDA: it's right in 17, 15 and 17 of 19 (mark 80%). That passes.", "SrTiO₃'s permittivity between ±1 MV/cm at room temperature, from a fit that is probably extrapolated, and which of two directions in rutile a field lowers more, in r²SCAN+rVV10, PBEsol and the LDA: 1 value is off by 39%, 54% and 17%, or with signs 39%, 54% and 17% (mark 30%); the sign is right in 1, 1 and 1 of 1 (mark 100%). That misses.", "Undoped oxides' soft modes at room temperature, in r²SCAN+rVV10, PBEsol and the LDA: 11 values are off by a mean 17%, 27% and 15%, or with signs −14%, −27% and −9% (mark 15%). That misses.", "Undoped oxides' lattice constants at room temperature, in r²SCAN+rVV10, PBEsol and the LDA: 12 values are off by a mean 0.2%, 0.3% and 1.2%, or with signs −0.2%, −0.3% and −1.2% (mark 0.5%). That passes.", "Undoped oxides' optical permittivity, which for the first method is PBEsol's on its structure, in r²SCAN+rVV10, PBEsol and the LDA: 7 values are off by a mean 15%, 16% and 15%, or with signs 15%, 16% and 15% (mark 10%). That misses.", "Undoped oxides' gaps, mostly optical ones, in HSE06, the dielectric-dependent hybrid, r²SCAN+rVV10, PBEsol and the LDA: 18 values are off by a mean 8%, 6%, 29%, 42% and 40%, or with signs −2.6%, 3.0%, −29%, −42% and −40% (mark 10%); 11 changes are off by 38%, 20%, 38%, 48% and 43% of their mean size (mark 50%); the sign is right in 10, 11, 10, 9 and 10 of 11 (mark 80%). That passes.", "Undoped CaTiO₃'s permittivity in r²SCAN+rVV10 is about 290 to 590 along its axes, against a measured 170 at room temperature (quoted by Železný and others).", "A ferroelectric cell's permittivity is that of one frozen domain. So a dopant or strain that makes it more polar can lower it here, and yet raise it at room temperature, by bringing the Curie point nearer. No such permittivity has a check against measurements.", "A finer k-mesh moved a soft mode's force constant by up to 0.1 eV/Å² in rutile, anatase and SrTiO₃, which is about 3% of a permittivity of 100, and 30% of one of 1,000. Equivalent axes can differ by as much. Four cases were repeated whole on finer meshes, which moved their gaps by under 1%.", "In the first 63 repeats in Quantum ESPRESSO, with other potentials, PBEsol's 1/ε differed by a median 3%. Soft crystals differed more: KTaO₃'s permittivity was about 330 here and 2,500 there, and BaO's 109 and 75.", "A doped cell is one arrangement, and not an average over them. So the arrangement, and the cell's shape, can decide the sign of a change, and of a trend with the share.", "The learned potential slightly favours polar forms. Of the first 135 cells that were searched again from another seed, two ended lower, by 1 and 4 meV per formula unit. "], "doubts": ["Some of these results are doubtful; see the notes after them."], "static_permittivity_along_a_b_c": {"r²SCAN+rVV10": [197, 79.8, 77.1], "PBEsol": [309, 86.9, 83.0], "LDA": [118, 61.5, 62.0]}, "mean_static_permittivity": {"r²SCAN+rVV10": 118, "PBEsol": 160, "LDA": 80.5}, "principal_static_permittivities": {"r²SCAN+rVV10": [75.4, 81.5, 197], "PBEsol": [82.2, 87.7, 309], "LDA": [60.4, 63.1, 118]}, "optical_permittivity_along_a_b_c": {"PBEsol on the r²SCAN+rVV10 structure": [5.65, 5.67, 5.63], "PBEsol": [5.64, 5.67, 5.62], "LDA": [5.66, 5.67, 5.63]}, "along a (the most polarisable axis in PBEsol)": {"static_permittivity's_numerical_range": {"r²SCAN+rVV10": [179, 219], "PBEsol": [266, 372], "LDA": [112, 126]}, "permittivity_between_fields_of_±1_MV_per_cm": {"r²SCAN+rVV10": 128, "PBEsol": 145, "LDA": 99.8}, "polarisation_gained_in_each_field_uC_per_cm2": {"r²SCAN+rVV10": [11.24, 11.24], "PBEsol": [12.77, 12.77], "LDA": [8.74, 8.74]}, "energy_stored_in_each_field_J_per_cm3": {"r²SCAN+rVV10": [4.65, 4.65], "PBEsol": [4.79, 4.79], "LDA": [4.01, 4.01]}}, "soft_mode_along_a_b_c_per_cm": {"r²SCAN+rVV10": [83, 113, 129], "PBEsol": [68, 103, 121], "LDA": [102, 120, 139]}, "its_share_of_the_ions'_permittivity": {"r²SCAN+rVV10": [0.16, 0.23, 0.37], "PBEsol": [0.44, 0.12, 0.39], "LDA": [0.29, 0.15, 0.15]}, "the_cell's_lowest_and_highest_optical_vibration_per_cm": {"PBEsol": [68, 810]}, "gap_eV": {"r²SCAN+rVV10": 2.82, "PBEsol": 2.43, "LDA": 2.43, "HSE06": 3.96, "dielectric-dependent hybrid": 4.04}, "dielectric-dependent_hybrid's_share_of_exact_exchange": 0.177, "space_group": {"r²SCAN+rVV10": "Pm, with a polar distortion", "PBEsol": "Pm, with a polar distortion", "LDA": "Pm, with a polar distortion"}, "a_b_c_A": {"r²SCAN+rVV10": [3.813, 3.797, 3.805], "PBEsol": [3.81, 3.795, 3.804], "LDA": [3.77, 3.757, 3.766]}, "angles_deg": {"r²SCAN+rVV10": [90.8, 90.0, 90.0], "PBEsol": [91.0, 90.0, 90.0], "LDA": [91.1, 90.0, 90.0]}, "volume_per_formula_unit_A3": {"r²SCAN+rVV10": 55.08, "PBEsol": 54.98, "LDA": 53.34}, "mean_polar_shift_of_Ti_along_a_b_c_A": {"r²SCAN+rVV10": [0.0, 0.03, 0.009], "PBEsol": [0.0, 0.032, 0.009], "LDA": [0.0, 0.029, 0.014]}, "polarisation_of_the_ions'_shifts_by_formal_charges_uC_per_cm2": {"r²SCAN+rVV10": 3.3, "PBEsol": 3.5, "LDA": 3.3}, "mean_angle_at_the_anions_that_join_octahedra_deg": {"r²SCAN+rVV10": 154.1, "PBEsol": 153.4, "LDA": 152.8}, "what_explains_them_in_r²SCAN+rVV10": {"by_element": {"Ca": {"mean_bond_A": 2.457, "shortest_bond_A": 2.274, "coordination": 7.3, "largest_shift_A": 0.28, "mean_PBEsol_born_charge_along_a_b_c_e": [2.48, 2.4, 2.41]}, "Ti": {"mean_bond_A": 1.953, "shortest_bond_A": 1.92, "coordination": 6.0, "largest_shift_A": 0.05, "mean_PBEsol_born_charge_along_a_b_c_e": [6.95, 6.47, 6.37]}, "Ga": {"mean_bond_A": 1.913, "shortest_bond_A": 1.825, "coordination": 4.9, "largest_shift_A": 0.16, "mean_PBEsol_born_charge_along_a_b_c_e": [2.15, 4.16, 4.23]}, "O": {"largest_shift_A": 0.55, "mean_PBEsol_born_charge_along_a_b_c_e": [-2.87, -2.88, -2.87]}}, "framework's_bonds": {"ideal": 46, "lost": 0, "new": 0}, "cations_on_the_sites_beside_each_anion_vacancy": ["Ga Ga"], "valence_edge": {"over_the_mean_potential_at_the_oxygen_cores_eV": 121.9, "elements'_shares": {"O": 0.93}}, "conduction_edge": {"over_the_mean_potential_at_the_oxygen_cores_eV": 124.72, "elements'_shares": {"Ti": 0.96}}}, "changes": {"from": "perovskite CaTiO₃, stress-free", "1000 over the mean static permittivity": {"r²SCAN+rVV10": 6.5, "PBEsol": 6.1, "LDA": 7.2, "methods_agree_on_the_sign": "yes", "note": "In PBEsol this change is only an estimate, since a direction in the cell that it's compared with is too flat to resolve. With a force constant of 0.02 eV/Å² there, 1000 over that cell's permittivity is 0.2, but it could be from 0 to 0.9."}, "the permittivity between fields of ±1 MV/cm along the most polarisable axis": {"r²SCAN+rVV10": -63.0, "PBEsol": -63.0, "LDA": -49.2, "methods_agree_on_the_sign": "yes"}, "the gap, in eV": {"r²SCAN+rVV10": -0.02, "PBEsol": 0.0, "LDA": 0.01, "HSE06": -0.01, "dielectric-dependent hybrid": 0.18, "methods_agree_on_the_sign": "too close to tell"}}, "r²SCAN+rVV10_structure": {"cell_A": [[7.626, 0.0, 0.0], [0.0, 7.594, -0.056], [0.0, -0.056, 7.61]], "fractional_positions": {"Ca": "0.0000 0.9916 0.0277; 0.0000 0.9678 0.5131; 0.0000 0.4810 0.0116; 0.0000 0.4831 0.5209; 0.5000 0.0106 0.9809; 0.5000 0.0275 0.4859; 0.5000 0.5340 0.9903; 0.5000 0.5211 0.4733", "Ti": "0.2538 0.2535 0.2525; 0.2497 0.7541 0.2505; 0.2524 0.7511 0.7502; 0.7462 0.2535 0.2525; 0.7503 0.7541 0.2505; 0.7476 0.7511 0.7502", "Ga": "0.2299 0.2446 0.7458; 0.7701 0.2446 0.7458", "O": "0.2280 0.2116 0.9978; 0.0000 0.2993 0.2709; 0.2067 0.0016 0.2902; 0.3012 0.2899 0.5037; 0.0000 0.2147 0.6859; 0.3039 0.0019 0.7182; 0.2924 0.7878 0.0047; 0.0000 0.7210 0.2040; 0.2935 0.5020 0.2162; 0.2073 0.7133 0.5032; 0.0000 0.7940 0.7860; 0.2262 0.4972 0.7949; 0.7720 0.2116 0.9978; 0.5000 0.2000 0.2228; 0.7933 0.0016 0.2902; 0.6988 0.2899 0.5037; 0.6961 0.0019 0.7182; 0.7076 0.7878 0.0047; 0.5000 0.7835 0.2989; 0.7065 0.5020 0.2162; 0.7927 0.7133 0.5032; 0.5000 0.7036 0.7219; 0.7738 0.4972 0.7949"}}, "notes_on_the_results": {"doubts": ["The functionals differ more than twofold on the static permittivity along a (the most polarisable axis in PBEsol).", "In r²SCAN+rVV10, PBEsol and the LDA the cell is polar, so its permittivity may be a frozen ferroelectric's, and far from that at room temperature."]}, "run_times": ["a search with the learned potential PET-MAD (39 atoms): 295 s on 16 vCPUs (AMD EPYC).", "a search with the learned potential PET-MAD (39 atoms): 351 s on 32 vCPUs (AMD EPYC).", "PBEsol relaxation in VASP, 3 runs (39 atoms): 270 to 319 s each on 32 vCPUs (AMD EPYC).", "PBEsol forces on displaced atoms in VASP, 8 runs (39 atoms): 892 to 1,425 s each on 32 vCPUs (AMD EPYC, Intel Xeon).", "r²SCAN+rVV10 relaxation in VASP (39 atoms): 1,332 s on 32 vCPUs (AMD EPYC).", "PBEsol permittivity and Born charges by perturbation theory in VASP, 2 runs (39 atoms): 1,310 to 1,328 s each on 32 vCPUs (AMD EPYC).", "r²SCAN+rVV10 forces on displaced atoms in VASP, 4 runs (39 atoms): 1,161 to 1,391 s each on 32 vCPUs (AMD EPYC).", "r²SCAN+rVV10 forces on a crystal that slides across the grid in VASP, 2 runs (39 atoms): 992 to 2,081 s each on 16 vCPUs (AMD EPYC, Intel Xeon).", "r²SCAN+rVV10 relaxation under constant forces in VASP, 2 runs (39 atoms): 799 to 1,502 s each on 32 vCPUs (AMD EPYC, Intel Xeon).", "r²SCAN+rVV10 levels on a fine mesh in VASP (39 atoms): 971 s on 32 vCPUs (AMD EPYC).", "PBEsol relaxation under constant forces in VASP (39 atoms): 731 s on 32 vCPUs (Intel Xeon).", "PBEsol levels on a fine mesh in VASP, 2 runs (39 atoms): 298 to 418 s each on 32 vCPUs (AMD EPYC, Intel Xeon).", "LDA relaxation in VASP (39 atoms): 285 s on 32 vCPUs (AMD EPYC).", "LDA forces on displaced atoms in VASP, 3 runs (39 atoms): 472 to 973 s each on 32 vCPUs (AMD EPYC, Intel Xeon).", "LDA permittivity and Born charges by perturbation theory in VASP (39 atoms): 943 s on 32 vCPUs (AMD EPYC).", "LDA relaxation under constant forces in VASP (39 atoms): 427 s on 32 vCPUs (AMD EPYC).", "LDA levels on a fine mesh in VASP (39 atoms): 300 s on 32 vCPUs (Intel Xeon).", "HSE06 single point in VASP (39 atoms): 815 s on 32 vCPUs (AMD EPYC).", "dielectric-dependent hybrid single point in VASP (39 atoms): 627 s on 32 vCPUs (AMD EPYC)."]}